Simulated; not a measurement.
{"formula": "Sr4Ti3IrO12", "space_group": "P4/m", "property": "phonon spectrum", "method": {"name": "harmonic phonons by finite displacements in r²SCAN", "program": "The DFT code for the forces and phonopy 4.13 for the interpolation, with our own scripts for the force constants and sums", "known_error": "In our tests of r²SCAN on magnetic insulators, mostly with a U, the highest optical frequency at Γ, without any longitudinal shift, was typically 1% from the measured one and at worst 35% (17 crystals), and the entropy, which lacks the spins' part, up to 22% too low (4)."}, "notes": ["The force constants are from frozen waves at 6 distinct wavevectors, on a superlattice that is at least 11 Å across.", "The sums over the modes are given whether or not the crystal survives to each temperature, and leave out anharmonicity, thermal expansion and the spins' part.", "An instability between the calculated wavevectors could be missed, as could a weak one to a uniform strain.", "The Debye temperature is that of a Debye spectrum with the same mean frequency, and can lie far from the usual one, which rests on the sound waves.", "The dispersion's lines are in the reciprocal axes of the conventional cell, and run from Γ up to the wave that doubles the primitive cell. A point with * is interpolated, which is least sure for the lowest branches, and can make a real mode imaginary. Without the LO–TO splitting, its longitudinal modes may be too low at ζ = 0, and any interpolated point is less sure.", "The values leave out spin–orbit coupling.", "The remaining notes are on the crystal's structure and ground state.", "The ground state's band edges weren't searched for again with spin–orbit coupling, so its gap with that may be too wide. The ground state's two gaps alone don't show whether spin–orbit coupling has inverted the bands.", "With spin–orbit coupling a gap in r²SCAN is usually too narrow, unless the bands are inverted, so it needn't be nearer the real one than the gap without.", "The magnetic orders were compared without spin–orbit coupling, which is strong on Ir, and can change which is lowest.", "r²SCAN can choose the wrong magnetic order, or give one to a crystal that really has none."], "caution": "Some of these results are doubtful; see the notes after them.", "structure": {"cell": {"a": 5.506, "c": 7.903}, "sites": [["Sr", "4i", 0, 0.5, 0.2444], ["Ti", "1a", 0, 0, 0], ["Ti", "1b", 0, 0, 0.5], ["Ti", "1c", 0.5, 0.5, 0], ["Ir", "1d", 0.5, 0.5, 0.5], ["O", "2g", 0, 0, 0.2496], ["O", "2h", 0.5, 0.5, 0.2441], ["O", "4j", 0.2306, 0.2676, 0], ["O", "4k", 0.2246, 0.7278, 0.5]], "relaxed_in": "r²SCAN", "starting_structure": "a calculated one from the Open Quantum Materials Database"}, "values": {"has_imaginary_modes": false, "highest_frequency_cm-1": 831, "optical_frequencies_at_gamma_cm-1": [47, 47, 81, 87, 105, 105, 106, 106, 108, 110, 113, 113, 139, 139, 143, 159, 168, 168, 171, 171, 183, 246, 264, 264, 267, 267, 287, 287, 290, 298, 316, 316, 328, 333, 333, 343, 343, 358, 420, 429, 429, 466, 467, 467, 493, 508, 512, 530, 530, 581, 582, 589, 589, 632, 740, 809, 825], "frequencies_at_zone_boundary_cm-1": {"M": [64, 64, 95, 102, 104, 107, 108, 109, 118, 118, 120, 123, 123, 128, 128, 132, 150, 150, 160, 168, 219, 252, 252, 263, 271, 271, 281, 281, 286, 286, 290, 300, 315, 316, 316, 330, 331, 331, 338, 352, 386, 409, 409, 454, 454, 469, 493, 493, 494, 524, 524, 534, 577, 577, 577, 616, 643, 762, 789, 792], "Z": [64, 64, 79, 79, 88, 93, 119, 119, 122, 122, 125, 130, 131, 131, 134, 136, 149, 149, 161, 161, 174, 174, 176, 176, 189, 225, 258, 258, 286, 297, 297, 302, 308, 324, 327, 327, 333, 333, 362, 362, 424, 424, 425, 431, 440, 462, 467, 467, 512, 530, 530, 532, 541, 589, 589, 638, 678, 735, 814, 821], "X": [73, 94, 94, 98, 107, 108, 113, 116, 121, 123, 126, 129, 134, 145, 157, 161, 172, 172, 187, 189, 191, 194, 195, 196, 242, 248, 262, 271, 289, 299, 302, 317, 325, 329, 346, 348, 355, 355, 364, 365, 381, 381, 406, 417, 456, 461, 470, 479, 500, 524, 528, 530, 579, 609, 627, 643, 658, 781, 796, 801], "R": [99, 99, 103, 103, 105, 106, 111, 111, 113, 114, 114, 119, 151, 161, 165, 182, 185, 190, 190, 203, 206, 216, 219, 227, 234, 257, 263, 282, 286, 289, 313, 316, 326, 326, 329, 334, 340, 363, 373, 390, 391, 395, 395, 396, 441, 447, 470, 473, 513, 524, 529, 530, 585, 609, 639, 646, 691, 791, 795, 798], "A": [104, 105, 107, 107, 111, 111, 111, 111, 112, 113, 124, 136, 136, 141, 148, 148, 177, 177, 180, 189, 189, 238, 238, 247, 247, 264, 269, 269, 287, 287, 300, 315, 330, 334, 334, 337, 357, 368, 368, 369, 375, 390, 391, 391, 456, 456, 494, 494, 513, 525, 525, 538, 575, 575, 590, 623, 686, 776, 784, 787]}, "dispersion_cm-1": {"(ζ, 0, 0)": {"ζ = 0": [0, 0, 0, 47, 47, 81, 87, 105, 105, 106, 106, 108, 110, 113, 113, 139, 139, 143, 159, 167, 167, 171, 171, 183, 246, 264, 264, 267, 267, 287, 287, 290, 298, 316, 316, 328, 333, 333, 343, 343, 358, 420, 429, 429, 466, 467, 467, 493, 508, 512, 530, 530, 581, 582, 589, 589, 632, 740, 809, 825], "ζ = 1/4*": [52, 62, 85, 98, 100, 103, 104, 106, 109, 114, 116, 120, 130, 130, 135, 135, 140, 156, 160, 172, 184, 209, 220, 222, 236, 249, 256, 262, 282, 289, 305, 307, 318, 319, 323, 330, 335, 349, 357, 361, 365, 404, 419, 424, 435, 440, 490, 495, 502, 515, 528, 539, 580, 589, 598, 628, 640, 743, 802, 831], "ζ = 1/2": [73, 94, 94, 98, 107, 108, 113, 116, 121, 123, 126, 129, 134, 145, 157, 161, 172, 172, 187, 189, 191, 194, 195, 196, 242, 248, 262, 271, 289, 299, 302, 317, 325, 329, 346, 348, 355, 355, 364, 365, 381, 381, 406, 417, 456, 461, 470, 479, 500, 524, 528, 530, 579, 609, 627, 643, 658, 781, 796, 801]}, "(ζ, ζ, 0)": {"ζ = 0": [0, 0, 0, 47, 47, 81, 87, 105, 105, 106, 106, 108, 110, 113, 113, 139, 139, 143, 159, 167, 167, 171, 171, 183, 246, 264, 264, 267, 267, 287, 287, 290, 298, 316, 316, 328, 333, 333, 343, 343, 358, 420, 429, 429, 466, 467, 467, 493, 508, 512, 530, 530, 581, 582, 589, 589, 632, 740, 809, 825], "ζ = 1/4*": [48, 84, 88, 96, 105, 106, 109, 112, 120, 122, 123, 125, 127, 130, 135, 151, 165, 168, 173, 186, 193, 196, 215, 232, 245, 256, 271, 273, 275, 290, 296, 299, 305, 316, 331, 338, 344, 356, 361, 367, 377, 395, 418, 420, 435, 442, 486, 498, 499, 525, 533, 537, 579, 592, 605, 622, 644, 748, 795, 823], "ζ = 1/2": [64, 64, 95, 102, 104, 107, 108, 109, 118, 118, 120, 123, 123, 128, 128, 132, 150, 150, 160, 168, 219, 252, 252, 263, 271, 271, 281, 281, 286, 286, 290, 300, 315, 316, 316, 330, 331, 331, 338, 352, 386, 409, 409, 454, 454, 469, 493, 493, 494, 524, 524, 534, 577, 577, 577, 616, 643, 762, 789, 792]}, "(0, 0, ζ)": {"ζ = 0": [0, 0, 0, 47, 47, 81, 87, 105, 105, 106, 106, 108, 110, 113, 113, 139, 139, 143, 159, 167, 167, 171, 171, 183, 246, 264, 264, 267, 267, 287, 287, 290, 298, 316, 316, 328, 333, 333, 343, 343, 358, 420, 429, 429, 466, 467, 467, 493, 508, 512, 530, 530, 581, 582, 589, 589, 632, 740, 809, 825], "ζ = 1/4*": [38, 38, 72, 87, 91, 91, 99, 99, 107, 112, 112, 115, 120, 120, 136, 136, 139, 156, 162, 162, 168, 168, 180, 213, 230, 230, 241, 267, 267, 293, 293, 300, 320, 320, 323, 326, 331, 331, 356, 357, 357, 422, 426, 426, 464, 467, 467, 488, 508, 512, 530, 530, 562, 589, 589, 629, 635, 743, 811, 824], "ζ = 1/2": [64, 64, 79, 79, 88, 93, 119, 119, 122, 122, 125, 130, 131, 131, 134, 136, 149, 149, 161, 161, 174, 174, 176, 176, 189, 225, 258, 258, 286, 297, 297, 302, 308, 324, 327, 327, 333, 333, 362, 362, 424, 424, 425, 431, 440, 462, 467, 467, 512, 530, 530, 532, 541, 589, 589, 638, 678, 735, 814, 821]}}, "density_of_states": {"bin_width_cm-1": 50, "percent_of_modes": [0, 5, 20, 9, 8, 9, 11, 8, 6, 4, 7, 3, 4, 1, 1, 3, 2]}, "mean_frequency_cm-1": 322, "mean_frequency_by_element_cm-1": {"Sr": 126, "Ti": 302, "Ir": 202, "O": 403}, "debye_temperature_of_the_mean_frequency_K": 618, "widest_gap_cm-1": 43, "branch_groups": [{"branches": 57, "range_cm-1": [0, 691], "kinetic_energy_percent": {"O": 58, "Sr": 21, "Ti": 16}}, {"branches": 3, "range_cm-1": [734, 831], "kinetic_energy_percent": {"O": 97}}], "zero_point_energy_meV_per_atom": 59.9, "vibrational_free_energy_meV_per_atom": {"50 K": 60, "100 K": 58, "200 K": 48, "298 K": 29, "600 K": -65, "1000 K": -245}, "vibrational_entropy_J_per_K_mol_atoms": {"50 K": 1.3, "100 K": 5.5, "200 K": 14.3, "298 K": 21.6, "600 K": 37.0, "1000 K": 49.2}, "isochoric_heat_capacity_J_per_K_mol_atoms": {"50 K": 3.4, "100 K": 9.1, "200 K": 16.4, "298 K": 19.9, "600 K": 23.4, "1000 K": 24.4}, "isochoric_specific_heat_at_298_K_J_per_g_K": 0.453, "mean_on_site_force_constant_N_per_m": {"Sr": 96, "Ti": 301, "Ir": 638, "O": 186}, "rms_displacement_along_one_axis_at_298_K_Å": {"Sr": 0.081, "Ti": 0.062, "Ir": 0.045, "O": 0.087}, "rms_displacement_along_one_axis_at_0_K_Å": {"Sr": 0.041, "Ti": 0.038, "Ir": 0.024, "O": 0.059}, "rms_displacement_by_axis_at_298_K_Å": {"Sr": {"c": 0.081, "perpendicular to c": 0.082}, "Ti": {"c": 0.068, "perpendicular to c": 0.058}, "Ir": {"c": 0.044, "perpendicular to c": 0.045}, "O": {"c": 0.089, "perpendicular to c": 0.086}}}, "ground_state": {"method": "r²SCAN", "program": "dft", "energy_above_hull_meV_per_atom": 0, "magnetic_order": "antiferromagnetic"}, "notes_on_the_results": {"notes": ["With so small a gap the electrons are smeared by 0.15 eV, as a metal's are, which can put some of them across it.", "The band gap in r²SCAN is too small for Born charges, so the LO–TO splitting is left out near Γ, and the top of each band of modes may be too low. So may the highest frequency, and any gap between the bands may be too wide or not be real.", "The zone's boundary is listed only where a wave doubles the cell. The softest mode there has 77% of its kinetic energy on O and 23% on Sr. O moves furthest.", "The forces are those of its calculated antiferromagnetic order at 0 K.", "The remaining notes are on the crystal's structure and ground state.", "The crystal's relaxation began in space group P-1 with 20 atoms in the primitive cell, and ended within 0.03 Å of the higher symmetry of space group P4/m.", "Without a U, the gap in r²SCAN of a compound with moments on an open d shell can be several times too narrow.", "Spin–orbit coupling takes the ground state's largest spin moment from 0.37 to 0.09 μB."]}, "run_times": {"this_property": ["r²SCAN single point, 86 runs (spin-polarised): from 49 s (40 atoms, 128 k-points) to 8.2 min (80 atoms, 4×4×4 k-mesh) on 16 vCPUs (AMD EPYC), summing to 6.9 h.", "phonopy, phonon spectrum and thermal properties from given force constants (20 atoms): 2 s on 4 vCPUs (AMD EPYC).", "phonopy, phonon density of states from given force constants (20 atoms): 2 s on 4 vCPUs (AMD EPYC).", "phonopy, phonon dispersion from given force constants (20 atoms): 1 s on 4 vCPUs (AMD EPYC).", "Together these used 111 vCPU-hours."]}}